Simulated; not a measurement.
{"material": "amorphous Si₅₈Ca₄₂ oxynitride with 37% N", "family": "silicate glasses and oxynitrides", "design": {"base": "Si", "second": "Ca", "second_percent": 42, "third": null, "third_percent": 0, "fourth": null, "fourth_percent": 0, "nitrogen": 37}, "nominal_atomic_percent": {"Ca": 18.0, "N": 21.14, "O": 36.0, "Si": 24.86}, "method": "One cell of this glass, which learned potentials quenched from the melt and DFT then relaxed. One cell's values scatter about the glass's. Springs kept the hot anions from pairing. So fast a quench leaves more disorder than a real glass has, and the composition may really crystallise or unmix. VASP then calculated the cells in r²SCAN+rVV10 at one k-point, without spin. A cell counts as relaxed if no force is over 0.15 eV/Å. A learned potential proposes how the ions follow a strain or a field, and directions in which it slides are pinned. That can leave one cell's modulus a fifth too high. The moduli are Voigt's averages, an upper bound. Neighbours are counted within 1.32 times the cation's usual distance to its three nearest anions, and their means are over the cations. The mean bond length averages each kind of bond's median. The formation energy is from the elements' crystals and molecules, whose runs had their own cutoff and k-meshes, with no correction. The electrons' responses are plain r²SCAN's. The spectrum is of independent electrons on a finer mesh, with the empty bands raised by HSE06's shift. Tauc's line is fitted where α is 30,000 to 200,000 per cm, and no gap is given where it ends well below the cells' lowest transitions. The index is at 633 nm, from ε∞ in a finite field, with that spectrum's dispersion.", "check_against_measurements": {"summary": "Against measurements on dense films and bulk glasses of oxides and oxynitrides, this method's mean error, and its root-mean-square error in a change, were: density 1% low and 5% (45 cases); Young's modulus 18% low and 21% (29 cases); index 1% high and 3% (34 cases); dielectric constant κ 3% low and 37% (76 cases); Tauc gap 13% low and 23% (31 cases, and 1 with no value). Over amorphous materials of all sorts, they were 1% high and 2% for 50 bond lengths, and 1% high and 13% for 53 coordination numbers. No formation energy or thermal conductivity was compared.", "properties": {"density": {"bar": "met", "least_change_taken_as_resolved": "12%"}, "Young's modulus": {"bar": "missed, with an error in a change of 21% (23% among films), against a bar of 11% and 64% for predicting no change", "least_change_taken_as_resolved": "26%"}, "refractive index": {"bar": "missed, with an error in a change of 4.1% among films, against a bar of 3.5% and 19% for predicting no change", "least_change_taken_as_resolved": "7%"}, "dielectric constant κ": {"bar": "missed, with an error in a change of 37% (45% among films), against a bar of 15% and 90% for predicting no change", "least_change_taken_as_resolved": "45%"}, "Tauc gap": {"bar": "missed, with an error in a change of 23%, against a bar of 9% and 39% for predicting no change", "least_change_taken_as_resolved": "26%"}, "mean bond length": {"bar": "missed, with an error in a change of 2.7% among films, against a bar of 2% and 22% for predicting no change", "least_change_taken_as_resolved": "4%"}, "mean coordination number": {"bar": "missed, with an error in a change of 13% (15% among films), against a bar of 10% and 69% for predicting no change", "least_change_taken_as_resolved": "17%"}}}, "atoms_in_the_cell": {"Ca": 18, "N": 22, "O": 37, "Si": 26}, "density_g_per_cm3": 2.912, "youngs_modulus_gpa": 108.181, "mean_coordination": 4.795, "mean_bond_length_angstrom": 2.061, "formation_energy_ev_per_atom": -2.434, "bulk_modulus_gpa": 87.091, "shear_modulus_gpa": 41.834, "failures": [], "structure_from_the_learned_potential": {"cubic_cell_side_angstrom": 11.035, "positions_angstrom": {"Ca": [[9.438, 9.144, 0.568], [0.825, 0.715, 0.081], [3.727, 6.587, 10.359], [0.191, 1.642, 6.578], [6.588, 7.095, 1.516], [4.501, 6.595, 6.426], [9.804, 6.033, 2.654], [6.99, 2.941, 3.373], [4.247, 10.813, 7.702], [3.961, 9.573, 3.909], [0.667, 4.057, 0.33], [8.731, 0.627, 9.089], [8.575, 6.802, 6.827], [7.346, 0.461, 6.002], [6.492, 3.444, 8.086], [4.946, 4.281, 1.652], [1.244, 7.664, 5.3], [6.258, 9.1, 9.45]], "N": [[10.859, 3.741, 2.562], [9.13, 10.223, 2.772], [3.357, 8.858, 6.158], [2.105, 6.79, 7.552], [0.781, 10.07, 2.014], [0.385, 1.155, 3.724], [1.513, 5.786, 10.257], [8.855, 1.847, 3.058], [8.15, 7.435, 3.43], [7.094, 3.454, 0.918], [4.545, 10.421, 1.729], [2.038, 8.388, 0.106], [2.933, 11.003, 10.517], [0.017, 7.433, 1.26], [3.895, 8.742, 8.981], [8.758, 4.383, 7.417], [6.982, 0.762, 1.4], [4.688, 1.952, 0.321], [2.329, 7.913, 3.049], [10.326, 8.474, 6.969], [1.519, 9.452, 8.527], [2.066, 3.294, 4.063]], "O": [[7.004, 9.263, 0.641], [7.452, 7.389, 8.55], [4.664, 1.813, 6.413], [3.468, 4.074, 6.351], [5.873, 6.972, 10.473], [9.59, 0.116, 6.659], [4.319, 6.482, 1.777], [4.103, 4.434, 10.707], [10.922, 9.708, 4.714], [2.231, 1.72, 7.229], [2.087, 5.19, 2.209], [10.026, 9.814, 9.504], [9.566, 0.63, 0.523], [9.542, 4.075, 10.229], [0.564, 5.736, 4.298], [4.162, 2.82, 8.689], [4.649, 3.145, 4.137], [10.024, 3.06, 5.166], [6.551, 6.704, 5.563], [3.56, 5.656, 4.26], [6.549, 9.539, 3.165], [10.984, 7.386, 9.312], [0.187, 4.787, 8.17], [2.542, 1.379, 1.892], [2.087, 2.648, 10.479], [7.406, 2.83, 5.742], [6.443, 5.292, 3.194], [7.259, 4.894, 9.696], [8.501, 5.125, 4.792], [10.226, 2.299, 8.479], [8.33, 9.434, 5.249], [6.499, 10.753, 7.895], [5.432, 5.612, 8.162], [6.999, 1.886, 9.755], [5.855, 0.784, 4.323], [8.436, 5.826, 0.87], [3.181, 0.898, 4.37]], "Si": [[2.645, 9.473, 9.937], [9.878, 3.875, 8.575], [6.505, 6.249, 9.185], [6.198, 10.285, 1.672], [8.09, 4.511, 0.026], [3.402, 4.094, 4.715], [4.618, 1.595, 4.782], [10.838, 10.538, 3.263], [9.817, 9.708, 5.978], [3.06, 6.441, 2.756], [3.463, 2.665, 7.239], [2.019, 1.643, 3.419], [1.355, 8.52, 1.757], [7.277, 6.185, 4.241], [0.816, 7.19, 10.841], [6.479, 2.008, 0.248], [1.054, 4.533, 3.372], [10.257, 2.502, 3.558], [2.731, 8.426, 7.676], [8.648, 0.709, 1.871], [8.076, 9.096, 3.634], [8.682, 3.824, 5.84], [3.655, 2.96, 10.31], [3.739, 0.553, 0.845], [10.923, 8.917, 8.499], [1.082, 6.052, 8.645]]}}, "structure_relaxed_by_dft": {"cubic_cell_side_angstrom": 11.027, "positions_angstrom": {"Ca": [[9.45, 9.146, 0.586], [0.809, 0.717, 0.041], [3.732, 6.6, 10.363], [0.192, 1.628, 6.574], [6.58, 7.104, 1.514], [4.499, 6.587, 6.423], [9.785, 6.011, 2.634], [6.989, 2.959, 3.376], [4.24, 10.83, 7.741], [3.97, 9.568, 3.918], [0.679, 4.07, 0.337], [8.715, 0.62, 9.097], [8.567, 6.809, 6.806], [7.334, 0.458, 6.013], [6.486, 3.434, 8.076], [4.943, 4.299, 1.642], [1.233, 7.667, 5.299], [6.265, 9.078, 9.447]], "N": [[10.85, 3.738, 2.565], [9.111, 10.222, 2.776], [3.348, 8.857, 6.148], [2.106, 6.787, 7.531], [0.761, 10.065, 1.999], [0.383, 1.153, 3.723], [1.532, 5.786, 10.238], [8.841, 1.849, 3.065], [8.163, 7.43, 3.438], [7.092, 3.457, 0.926], [4.533, 10.41, 1.721], [2.034, 8.384, 0.109], [2.925, 11.005, 10.499], [0.018, 7.419, 1.259], [3.896, 8.731, 8.971], [8.758, 4.401, 7.415], [6.962, 0.765, 1.405], [4.68, 1.957, 0.323], [2.322, 7.92, 3.055], [10.318, 8.467, 6.968], [1.517, 9.439, 8.523], [2.071, 3.291, 4.055]], "O": [[7.012, 9.259, 0.638], [7.457, 7.368, 8.537], [4.666, 1.807, 6.411], [3.485, 4.076, 6.343], [5.882, 6.954, 10.466], [9.575, 0.116, 6.657], [4.311, 6.496, 1.764], [4.104, 4.444, 10.694], [10.899, 9.695, 4.703], [2.231, 1.726, 7.222], [2.083, 5.198, 2.203], [10.022, 9.803, 9.51], [9.55, 0.634, 0.524], [9.543, 4.076, 10.227], [0.567, 5.736, 4.305], [4.165, 2.811, 8.687], [4.658, 3.134, 4.137], [10.019, 3.052, 5.177], [6.55, 6.693, 5.562], [3.565, 5.652, 4.244], [6.533, 9.513, 3.153], [10.978, 7.375, 9.301], [0.207, 4.756, 8.173], [2.53, 1.371, 1.883], [2.084, 2.656, 10.47], [7.397, 2.824, 5.756], [6.432, 5.304, 3.179], [7.257, 4.87, 9.683], [8.487, 5.098, 4.771], [10.201, 2.285, 8.473], [8.31, 9.426, 5.253], [6.494, 10.742, 7.911], [5.431, 5.597, 8.15], [6.992, 1.895, 9.749], [5.86, 0.76, 4.324], [8.423, 5.837, 0.859], [3.184, 0.891, 4.358]], "Si": [[2.647, 9.468, 9.931], [9.873, 3.868, 8.57], [6.508, 6.226, 9.175], [6.185, 10.277, 1.665], [8.086, 4.505, 0.028], [3.409, 4.09, 4.703], [4.622, 1.579, 4.778], [10.822, 10.539, 3.255], [9.803, 9.698, 5.976], [3.055, 6.45, 2.754], [3.468, 2.669, 7.236], [2.014, 1.641, 3.411], [1.351, 8.52, 1.755], [7.275, 6.181, 4.234], [0.818, 7.178, 10.831], [6.469, 2.013, 0.254], [1.053, 4.532, 3.373], [10.246, 2.499, 3.564], [2.731, 8.423, 7.669], [8.627, 0.719, 1.872], [8.064, 9.092, 3.634], [8.681, 3.819, 5.846], [3.658, 2.963, 10.307], [3.726, 0.556, 0.845], [10.917, 8.908, 8.496], [1.095, 6.036, 8.629]]}}, "run_times": ["melt and quench on the learned potential PET-MAD-S 1.6 (with VASP's single points, to correct its pressure), 6 runs (96 to 105 atoms): 6,499 to 9,101 s each on 4 vCPUs (AMD EPYC).", "r²SCAN+rVV10 relaxation in VASP, 6 runs (96 to 105 atoms): 372 to 745 s each on 16 vCPUs (AMD EPYC).", "r²SCAN response to a field in VASP, 4 runs (96 to 105 atoms): 751 to 2,858 s each on 16 vCPUs (AMD EPYC, Intel Xeon).", "r²SCAN+rVV10 force constants in VASP, 4 runs (96 to 105 atoms): 460 to 1,428 s each on 16 vCPUs (AMD EPYC, Intel Xeon).", "r²SCAN+rVV10 elastic constants in VASP, 6 runs (96 to 105 atoms): 749 to 1,334 s each on 16 vCPUs (AMD EPYC, Intel Xeon).", "HSE06 levels in VASP, 4 runs (96 to 105 atoms): 130 to 263 s each on 16 vCPUs (AMD EPYC, Intel Xeon).", "r²SCAN optical spectrum in VASP, 4 runs (96 to 105 atoms): 668 to 969 s each on 16 vCPUs (AMD EPYC)."]}